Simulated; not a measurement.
{"formula": "ZnAl2Se3S", "space_group": "P1", "property": "piezoelectric response", "method": {"name": "r²SCAN, from the Berry phases and stresses of strained cells, the Born charges and the vibrations at Γ, at 0 K", "program": "dft", "known_error": "In our tests of r²SCAN on three crystals like wurtzite, d₃₃ was 2 to 20% from the measured one, and a soft crystal's coefficients, or those whose electrons' and atoms' parts largely cancel, can be much further off."}, "notes": ["The coefficients are the independent ones of one domain, in Voigt's notation, with x along a and y in the plane of a and b. e is for a held strain, and d for a free crystal. Both change sign in the inverted crystal.", "The remaining notes are on the crystal's structure and ground state.", "The gap in r²SCAN is typically 20 to 30% too narrow, by our tests."], "caution": "Some of these results are doubtful; see the notes after them.", "structure": {"cell": {"a": 5.504, "b": 5.517, "c": 6.625, "alpha": 114.62, "beta": 113.78, "gamma": 90.62}, "sites": [["Zn", "1a", 0, 0, 0], ["Al", "1a", 0.5109, 0.5101, 0.9999], ["Al", "1a", 0.7537, 0.2659, 0.5098], ["Se", "1a", 0.1349, 0.1237, 0.7368], ["Se", "1a", 0.3843, 0.8765, 0.2668], ["Se", "1a", 0.8911, 0.4033, 0.2669], ["S", "1a", 0.63, 0.6201, 0.7523]], "relaxed_in": "r²SCAN", "starting_structure": "a calculated one from the Open Quantum Materials Database"}, "values": {"largest_longitudinal_e_C_per_m2": 0.14, "largest_longitudinal_d_pC_per_N": 1.7, "largest_shear_d_pC_per_N": 2.9, "size_of_hydrostatic_d_pC_per_N": 0.2, "largest_longitudinal_g_mV_m_per_N": 23.4, "largest_thickness_coupling_k2_percent": 0.3, "largest_shear_thickness_coupling_k2_percent": 0.4, "largest_clamped_film_e31f_C_per_m2": 0.12, "largest_harvesting_figure_GPa": 0.19, "e_C_per_m2": {"e11": 0.0, "e12": -0.01, "e13": -0.01, "e14": -0.09, "e15": -0.02, "e16": 0.0, "e21": 0.01, "e22": 0.01, "e23": 0.02, "e24": -0.01, "e25": -0.1, "e26": 0.0, "e31": 0.0, "e32": -0.01, "e33": 0.0, "e34": 0.01, "e35": -0.01, "e36": -0.11}, "d_pC_per_N": {"d11": 0.0, "d12": 0.0, "d13": 0.0, "d14": -2.3, "d15": -0.4, "d16": 0.0, "d21": -0.1, "d22": 0.1, "d23": 0.2, "d24": -0.2, "d25": -2.5, "d26": -0.1, "d31": 0.1, "d32": -0.2, "d33": 0.0, "d34": 0.4, "d35": -0.2, "d36": -2.9}}, "ground_state": {"method": "r²SCAN", "program": "dft", "energy_above_hull_meV_per_atom": 6, "magnetic_order": "none"}, "notes_on_the_results": {"notes": ["Elastic constants, with the atoms free and no field: C₁₁ = 68.8, C₁₂ = 32.5, C₁₃ = 36.8, C₂₂ = 67.4, C₂₃ = 36.5, C₃₃ = 72.7, C₄₄ = 40.2, C₅₅ = 40.3 and C₆₆ = 38.8 GPa, among others.", "The longitudinal e is largest in size along (x, y, z) = (−0.57, −0.57, 0.59), at −0.14 C/m². Of that, +0.60 comes from the electrons with the atoms held, and −0.74 from the atoms' shifts.", "A plate's most nearly longitudinal thickness vibration has a coupling k² of up to 0.3%, with the plate's normal along (x, y, z) = (−0.53, −0.61, 0.58). Along it, the static permittivity with the cell held is 8.0, and the stiffness against stretching is 100 GPa. A shear thickness vibration's k² is up to 0.4%, with the normal along (x, y, z) = (0.03, 0.70, 0.71). Its motion is along (x, y, z) = (1.00, 0.02, −0.07), with an e of 0.11 C/m² in size and a stiffness at zero field of 39.9 GPa. The static permittivity along that normal is 8.0.", "In a film that its substrate holds in the plane, the transverse coefficient e₃₁,f, which is the charge on its faces for a stretch in the plane, is up to 0.12 C/m² in size, with the film's normal along (x, y, z) = (0.02, 0.00, 1.00). With that normal, e₃₁,f is −0.12 C/m² for a stretch along (x, y, z) = (0.70, 0.72, −0.01), against +0.11 for one across that. Of the −0.12, +0.53 comes from the electrons with the atoms held, and −0.65 from the atoms' shifts, to which the vibration at 332 cm⁻¹ (75% Al and 24% Se, by kinetic energy) gives −0.36. The harvesting figure e₃₁,f²/ε is up to 0.19 GPa, with the normal along (x, y, z) = (0.01, 0.00, 1.00), where the film's relative permittivity is 8.2.", "In size, the largest longitudinal d is 1.7 pC/N, along (x, y, z) = (−0.55, −0.59, 0.59). The largest voltage coefficient g of a plate with electrodes on its faces, which is d over the free crystal's permittivity, both along its normal, is 23.4 mV m/N, along (x, y, z) = (−0.55, −0.59, 0.59). The largest shear coefficient of any cut is 2.9 pC/N in size, with the field along (x, y, z) = (0.03, 0.00, 1.00), and the shear in the plane normal to the field. The hydrostatic coefficient, which is the polarisation that an equal pressure on all sides gives, is 0.2 pC/N in size.", "The electrons' and the atoms' parts largely cancel, so e and the figures that follow from it are rough."]}, "run_times": {"this_property": ["r²SCAN DFPT Γ-point phonons, permittivity and Born charges with their ground state (7 atoms, 4×4×4 k-mesh, further k-points of its own for the field's response): 45 s on 16 vCPUs (AMD EPYC).", "r²SCAN single point with Berry-phase polarisation, 13 runs (7 atoms, 100 k-points): 9 to 13 s each on 4 vCPUs (AMD EPYC), summing to 2.5 min.", "Together these used 22 vCPU-minutes."]}}